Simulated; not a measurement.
{"series": "added Cl (8/3 for each (1×1) cell), on bare (110) faces of the class: compound semiconductor", "what_changes": "the material, and with it the slab's cell and thickness", "about": "These values are gathered from the members' own records, and the series may have further members that aren't given here. A pair of members is compared in the methods that have both. The methods disagree on it if two put it in opposite orders, each by more than any stated margin, and it's otherwise too close to tell if one is within that margin. Signs are counted likewise. A percentage is null where the mean size is within the margin. Agreement between methods doesn't show that they're right.", "quantities": [{"quantity": "the mean energy of 1/2 Cl₂(g) → Cl(surface), in eV", "methods_and_checks": ["r²SCAN+rVV10, on the lowest structures that a search on learned potentials and DFT's relaxations found. A mean or a change counts from the starting surface. RPBE, rev-vdW-DF2 and HSE06 are single points on the r²SCAN+rVV10 structures and lattice, and of those only rev-vdW-DF2 has dispersion. The cell keeps the untreated lattice, so a modified layer can be strained. Energies have no zero-point, thermal or spin–orbit terms, and none is a barrier. Against measurements, r²SCAN+rVV10 overbound atoms on metals by a mean 12% of their bonds (28% for halogens), where RPBE erred by 5%, and its shifts of levels were off by 38%. Both missed our marks. No binding energy was checked on a semiconductor."], "members": [{"member": "bare GaAs(110), at 11.8 per nm²", "note": "Back bonds broken in the cell: 18. Added atoms that lie beneath a neighbour: 2. Atoms other than H, N, O, S and halogens that lie over 1.2 Å from the starting places that they best match: 5 As (up to 3.4 Å) and 5 Ga (up to 4.5 Å; 5 lifted by over 1.5 Å, and at most 4.0). With so many moved, another matching of the atoms could give far fewer broken and new bonds. New bonds among the surface's own atoms: 7 As–As and 4 As–Ga.", "r²SCAN+rVV10": -1.69, "RPBE": -1.28, "rev-vdW-DF2": -1.55, "HSE06": -1.47}, {"member": "bare InP(110), at 10.9 per nm²", "note": "Back bonds broken in the cell: 14. Added atoms that lie beneath a neighbour: 5. Atoms other than H, N, O, S and halogens that lie over 1.2 Å from the starting places that they best match: 2 In (up to 7.8 Å; 2 lifted by over 1.5 Å, and at most 4.5) and 4 P (up to 6.3 Å). New bonds among the surface's own atoms: 7 P–P.", "r²SCAN+rVV10": -1.77, "RPBE": -1.32, "rev-vdW-DF2": -1.6, "HSE06": -1.52}, {"member": "bare In₀.₅Ga₀.₅As(110), at 11.0 per nm²", "note": "Back bonds broken in the cell: 15. Added atoms that lie beneath a neighbour: 6. Atoms other than H, N, O, S and halogens that lie over 1.2 Å from the starting places that they best match: 4 As (up to 4.5 Å), 2 Ga (up to 3.7 Å; 1 lifted by over 1.5 Å, and at most 1.8) and 2 In (up to 7.4 Å; 2 lifted by over 1.5 Å, and at most 4.3). With so many moved, another matching of the atoms could give far fewer broken and new bonds. New bonds among the surface's own atoms: 7 As–As and 2 As–Ga.", "r²SCAN+rVV10": -1.72, "RPBE": -1.28, "rev-vdW-DF2": -1.56, "HSE06": -1.47}], "agreement": {"margin": 0.03, "all methods": {"on_each_member's_sign": {"agree": 3, "disagree": 0}, "on_each_pair's_order": {"agree": 2, "disagree": 0, "too_close_to_tell": 1}}, "RPBE against r²SCAN+rVV10": {"on_each_member's_sign": {"agree": 3, "disagree": 0}, "on_each_pair's_order": {"agree": 2, "disagree": 0, "too_close_to_tell": 1}, "mean_difference": 0.433, "mean_absolute_difference_as_percent_of_the_mean_size": 25.1, "mean_absolute_difference_in_changes_between_members_as_percent_of_their_mean_size": 50.0}, "rev-vdW-DF2 against r²SCAN+rVV10": {"on_each_member's_sign": {"agree": 3, "disagree": 0}, "on_each_pair's_order": {"agree": 2, "disagree": 0, "too_close_to_tell": 1}, "mean_difference": 0.157, "mean_absolute_difference_as_percent_of_the_mean_size": 9.1, "mean_absolute_difference_in_changes_between_members_as_percent_of_their_mean_size": 37.5}, "HSE06 against r²SCAN+rVV10": {"on_each_member's_sign": {"agree": 3, "disagree": 0}, "on_each_pair's_order": {"agree": 2, "disagree": 0, "too_close_to_tell": 1}, "mean_difference": 0.24, "mean_absolute_difference_as_percent_of_the_mean_size": 13.9, "mean_absolute_difference_in_changes_between_members_as_percent_of_their_mean_size": 37.5}}}, {"quantity": "the rise of the vacuum level over the slab's inside, in eV", "methods_and_checks": ["r²SCAN+rVV10, on the lowest structures that a search on learned potentials and DFT's relaxations found. A mean or a change counts from the starting surface. RPBE, rev-vdW-DF2 and HSE06 are single points on the r²SCAN+rVV10 structures and lattice, and of those only rev-vdW-DF2 has dispersion. The cell keeps the untreated lattice, so a modified layer can be strained. Energies have no zero-point, thermal or spin–orbit terms, and none is a barrier. Against measurements, r²SCAN+rVV10 overbound atoms on metals by a mean 12% of their bonds (28% for halogens), where RPBE erred by 5%, and its shifts of levels were off by 38%. Both missed our marks. No binding energy was checked on a semiconductor. A rebuilt layer's shift of levels depends on the structure that its search ended in, which all the methods share. In 76 such layers a second search moved it by a mean 22% (0.24 eV) in r²SCAN+rVV10, and by up to 2 eV, with a change of sign. It moved 78 plain overlayers' shifts by a mean 4%, and seven of those by 0.05 to 0.5 eV."], "members": [{"member": "bare GaAs(110), at 11.8 per nm²", "r²SCAN+rVV10": 1.37, "RPBE": 1.41, "rev-vdW-DF2": 1.37, "HSE06": 1.46}, {"member": "bare InP(110), at 10.9 per nm²", "r²SCAN+rVV10": 1.48, "RPBE": 1.5, "rev-vdW-DF2": 1.46, "HSE06": 1.57}, {"member": "bare In₀.₅Ga₀.₅As(110), at 11.0 per nm²", "r²SCAN+rVV10": 1.84, "RPBE": 1.83, "rev-vdW-DF2": 1.79, "HSE06": 1.93}], "agreement": {"margin": 0.03, "all methods": {"on_each_member's_sign": {"agree": 3, "disagree": 0}, "on_each_pair's_order": {"agree": 3, "disagree": 0}}, "RPBE against r²SCAN+rVV10": {"on_each_member's_sign": {"agree": 3, "disagree": 0}, "on_each_pair's_order": {"agree": 3, "disagree": 0}, "mean_difference": 0.0167, "mean_absolute_difference_as_percent_of_the_mean_size": 1.5, "mean_absolute_difference_in_changes_between_members_as_percent_of_their_mean_size": 10.6}, "rev-vdW-DF2 against r²SCAN+rVV10": {"on_each_member's_sign": {"agree": 3, "disagree": 0}, "on_each_pair's_order": {"agree": 3, "disagree": 0}, "mean_difference": -0.0233, "mean_absolute_difference_as_percent_of_the_mean_size": 1.5, "mean_absolute_difference_in_changes_between_members_as_percent_of_their_mean_size": 10.6}, "HSE06 against r²SCAN+rVV10": {"on_each_member's_sign": {"agree": 3, "disagree": 0}, "on_each_pair's_order": {"agree": 3, "disagree": 0}, "mean_difference": 0.09, "mean_absolute_difference_as_percent_of_the_mean_size": 5.8, "mean_absolute_difference_in_changes_between_members_as_percent_of_their_mean_size": 0.0}}}]}